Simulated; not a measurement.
{"formula": "AgUCl6", "space_group": "C2/m", "property": "band gap", "method": {"name": "HSE06, without phonons or spin–orbit coupling", "program": "dft", "known_error": "We have no test on such magnets, and in our tests on four magnetic dioxides of actinides HSE06 missed the measured gap by 0.3 eV on average."}, "notes": ["Whether the gap is direct is judged in the zone of the magnetic cell, which is twice as large as the crystal's primitive cell and folds its bands.", "Spin–orbit coupling, which is left out, splits a partly filled f shell, and may change this gap markedly.", "The remaining notes are on the crystal's structure and ground state.", "A partly filled 5f shell has several states in r²SCAN, and a calculation can end in one that is up to 0.1 eV per atom above the lowest, with another gap and another ranking of the magnetic orders. In our tests against measurement, r²SCAN bound uranium's fluorides and chlorides too strongly, by 0.06 to 0.24 eV per atom, and most at its highest valences.", "The ground state's moments on uranium are the spins alone, without the orbital moments that spin–orbit coupling brings. The real moments on uranium, and their order, may be quite different, or they may vanish.", "r²SCAN puts the filled 5f levels of uranium too high and the empty ones too low, so the real gap may be much wider than r²SCAN's, as it was by 1.5 to 2 eV in our tests of three dioxides.", "r²SCAN+rVV10 can choose the wrong magnetic order, or give one to a crystal that really has none."], "caution": "The crystal's structure or ground state is in some doubt; see the notes after the results.", "structure": {"cell": {"a": 6.505, "b": 11.003, "c": 6.414, "beta": 110.06}, "sites": [["Ag", "2a", 0, 0, 0], ["U", "2d", 0, 0.5, 0.5], ["Cl", "4i", 0.257, 0, 0.7317], ["Cl", "8j", 0.2328, 0.3332, 0.7449]], "relaxed_in": "r²SCAN+rVV10", "starting_structure": "a calculated one from the Open Quantum Materials Database"}, "values": {"band_gap_eV": 2.49, "gap_type": "indirect, but nearly direct", "least_direct_gap_eV": 2.52, "band_gap_with_spin_orbit_eV": null}, "ground_state": {"method": "r²SCAN+rVV10", "program": "dft", "energy_above_hull_meV_per_atom": 11, "band_gap_eV": 1.44, "band_gap_with_spin_orbit_eV": 1.25, "magnetic_order": "antiferromagnetic", "kind_of_order_is_decided_in_this_method": false}, "notes_on_the_results": {"notes": ["HSE06 with spin–orbit coupling isn't set up here for magnets. The change that the coupling makes in r²SCAN+rVV10 would leave a gap of 2.30 eV, but what it does to this partly filled shell there needn't hold in HSE06.", "The remaining notes are on the crystal's structure and ground state.", "The crystal lies 11 meV per atom above another structure of this formula, one from our own calculations in space group R-3.", "The magnetic order is undecided, since the lowest states are too close to rank with confidence.", "The gap depends on the order: in r²SCAN+rVV10 and on the same k-points, another state, with a net moment of 1.0 μB per formula unit, has a gap that is 0.10 eV narrower."]}, "run_times": {"this_property": ["HSE06 single point with band energies (16 atoms, 24 k-points, bands at 3 k-points, spin-polarised): 7.6 min on 16 vCPUs (AMD EPYC).", "HSE06 single point with band energies (16 atoms, 24 k-points, bands at 3 k-points, spin-polarised): 5.2 min on 32 vCPUs (Intel Xeon).", "PBEsol+U single point, 2 runs (16 atoms, 9 k-points, spin-polarised): 13 to 27 s each on 4 vCPUs (Intel Xeon).", "PBEsol+U search for the lowest filling of the orbitals (16 atoms, 9 k-points, spin-polarised, light settings): 2.0 min on 4 vCPUs (Intel Xeon).", "Together these used 5.0 vCPU-hours."]}}